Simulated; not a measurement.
{"material": "amorphous Ga₂Hf₂O₇ on GaN", "family": "amorphous insulators on GaN and silicon carbide", "design": {"channel": "GaN", "host": "Hf", "guest": "Ga", "share": 0.5, "nitrogen": 0}, "what": "one periodic stack of amorphous Ga₂Hf₂O₇ and GaN(0001), with two interfaces", "formula": "Ga140Hf20H18N120O79", "method": "Quenched from the melt with the learned potential PET-MAD, and partly relaxed in r²SCAN with the channel's inner planes held. The barriers use this stack's line-up, HSE06 edges for the channel, and dielectric-dependent PBE0 edges for the vibrating glass. The channel is two mirrored halves, whose backs are capped with hydrogen and face each other across a gap.", "check_against_measurements": {"summary": "Barriers for holes were compared with 18 photoemission values from three groups, mostly of simple oxides on GaN. A change of insulator within one group's values was 0.63 eV off, against 1.03 eV for predicting no change, but among the metal oxides alone it was hardly better than predicting no change. Barriers for electrons failed the same check (1.6 eV off, no better than no change), and oxynitrides, the interface's own dipole and the other properties are unchecked.", "properties": {"barrier for holes": {"bar": "missed, with an error in a change of 0.63 eV, where 0.5 was allowed and predicting no change gives 1.03", "least_change_taken_as_resolved": "0.65 eV"}}, "failed": {"barrier for electrons": "an error in a change of 1.63 eV, against a bar of 0.50 and 1.60 for predicting no change"}}, "known_limit": "Against 12 measured cases on GaN and SiC, ten of this method's conduction edges were within about 0.8 eV, as often high as low. MgO's was about 3 eV too low, and that of an oxide of Al and Ti 1.5 eV too high. So a change in the barrier for electrons between insulators was no better than predicting none.", "caveats": ["By our own rule, a cell is partly crystallised if its cations' strongest Bragg peak is over half a perfect crystal's. Glassy ones have 0.15 to 0.4 of it, and some lie between.", "The hybrid's gaps of these glasses can miss those of real films by about 2 eV either way. Silica's is 9.9 eV against a measured 8.9 (Afanas'ev and Stesmans, 2000), and MgO's barriers on GaN are 2.3 eV for holes and 0.1 for electrons, against a measured 1.2 and 2.8 (Supardan and colleagues, 2019)."], "against_photoemission": "This very pair wasn't compared. In the check's Ga₂O₃ on GaN, the insulator's conduction edge over the channel's valence edge is 0.38 eV below one group's measured value, and the barrier for holes is within 0.1 eV of one group's measured value. In the check's HfO₂ on GaN, the barrier for holes is 0.31 eV above the median of 2 series of measurements (whose values span 1.3 eV). This design may miss by another amount.", "quench_ps": 13.8, "partly_crystallised": false, "strongest_bragg_peak_of_the_cations": 0.227, "barriers_ev": {"electrons": 1.71, "holes": 0.733}, "r2scan_gap_at_one_k_point_ev": 2.427, "largest_force_left_ev_angstrom": 0.095, "structure_from_learned_potential": {"lattice_angstrom": [[9.567, 5.524, 0.0], [-9.567, 5.524, 0.0], [0.0, 0.0, 46.139]], "sites_fractional": [["Ga", 0.996, 0.5012, 0.6082], ["Ga", 0.1682, 0.8422, 0.6093], ["Ga", 0.0005, 0.0043, 0.6065], ["Ga", 0.1593, 0.3323, 0.6094], ["Ga", 0.3308, 0.6656, 0.6082], ["Ga", 0.3362, 0.1735, 0.6073], ["Ga", 0.4927, 0.4991, 0.6046], ["Ga", 0.6621, 0.8328, 0.6081], ["Ga", 0.4976, 0.0043, 0.6072], ["Ga", 0.6682, 0.3431, 0.6085], ["Ga", 0.8339, 0.6726, 0.6079], ["Ga", 0.8245, 0.1628, 0.6089], ["N", 0.1649, 0.6713, 0.596], ["N", 0.3322, 0.0043, 0.5937], ["N", 0.1681, 0.1721, 0.5944], ["N", 0.3236, 0.4978, 0.593], ["N", 0.4959, 0.8348, 0.5943], ["N", 0.5019, 0.3369, 0.5929], ["N", 0.6649, 0.6681, 0.5943], ["N", 0.8293, 0.9989, 0.5941], ["N", 0.6646, 0.173, 0.5949], ["N", 0.8347, 0.5062, 0.5941], ["N", 0.0013, 0.8376, 0.5939], ["N", 0.9919, 0.3317, 0.5948], ["Ga", 0.1665, 0.6676, 0.5526], ["Ga", 0.3329, 0.0003, 0.5517], ["Ga", 0.1674, 0.1682, 0.5519], ["Ga", 0.3311, 0.4993, 0.5513], ["Ga", 0.4993, 0.8332, 0.5519], ["Ga", 0.5006, 0.3333, 0.5512], ["Ga", 0.6672, 0.6673, 0.5517], ["Ga", 0.8326, 0.9998, 0.5518], ["Ga", 0.6669, 0.168, 0.5521], ["Ga", 0.8336, 0.5006, 0.5518], ["Ga", 0.0006, 0.8337, 0.5518], ["Ga", 0.999, 0.333, 0.5523], ["N", 0.0, 0.5, 0.538], ["N", 0.1667, 0.8333, 0.538], ["N", 0.0, 0.0, 0.538], ["N", 0.1667, 0.3333, 0.538], ["N", 0.3333, 0.6667, 0.538], ["N", 0.3333, 0.1667, 0.538], ["N", 0.5, 0.5, 0.538], ["N", 0.6667, 0.8333, 0.538], ["N", 0.5, 0.0, 0.538], ["N", 0.6667, 0.3333, 0.538], ["N", 0.8333, 0.6667, 0.538], ["N", 0.8333, 0.1667, 0.538], ["Ga", 0.0, 0.5, 0.4955], ["Ga", 0.1667, 0.8333, 0.4955], ["Ga", 0.0, 0.0, 0.4955], ["Ga", 0.1667, 0.3333, 0.4955], ["Ga", 0.3333, 0.6667, 0.4955], ["Ga", 0.3333, 0.1667, 0.4955], ["Ga", 0.5, 0.5, 0.4955], ["Ga", 0.6667, 0.8333, 0.4955], ["Ga", 0.5, 0.0, 0.4955], ["Ga", 0.6667, 0.3333, 0.4955], ["Ga", 0.8333, 0.6667, 0.4955], ["Ga", 0.8333, 0.1667, 0.4955], ["N", 0.1667, 0.6667, 0.4817], ["N", 0.3333, 1.0, 0.4817], ["N", 0.1667, 0.1667, 0.4817], ["N", 0.3333, 0.5, 0.4817], ["N", 0.5, 0.8333, 0.4817], ["N", 0.5, 0.3333, 0.4817], ["N", 0.6667, 0.6667, 0.4817], ["N", 0.8333, 1.0, 0.4817], ["N", 0.6667, 0.1667, 0.4817], ["N", 0.8333, 0.5, 0.4817], ["N", 0.0, 0.8333, 0.4817], ["N", 1.0, 0.3333, 0.4817], ["Ga", 0.1667, 0.6667, 0.4392], ["Ga", 0.3333, 1.0, 0.4392], ["Ga", 0.1667, 0.1667, 0.4392], ["Ga", 0.3333, 0.5, 0.4392], ["Ga", 0.5, 0.8333, 0.4392], ["Ga", 0.5, 0.3333, 0.4392], ["Ga", 0.6667, 0.6667, 0.4392], ["Ga", 0.8333, 1.0, 0.4392], ["Ga", 0.6667, 0.1667, 0.4392], ["Ga", 0.8333, 0.5, 0.4392], ["Ga", 0.0, 0.8333, 0.4392], ["Ga", 1.0, 0.3333, 0.4392], ["N", 0.0, 0.5, 0.4254], ["N", 0.1667, 0.8333, 0.4254], ["N", 0.0, 0.0, 0.4254], ["N", 0.1667, 0.3333, 0.4254], ["N", 0.3333, 0.6667, 0.4254], ["N", 0.3333, 0.1667, 0.4254], ["N", 0.5, 0.5, 0.4254], ["N", 0.6667, 0.8333, 0.4254], ["N", 0.5, 0.0, 0.4254], ["N", 0.6667, 0.3333, 0.4254], ["N", 0.8333, 0.6667, 0.4254], ["N", 0.8333, 0.1667, 0.4254], ["Ga", 0.0, 0.5, 0.383], ["Ga", 0.1667, 0.8333, 0.383], ["Ga", 0.0, 0.0, 0.383], ["Ga", 0.1667, 0.3333, 0.383], ["Ga", 0.3333, 0.6667, 0.383], ["Ga", 0.3333, 0.1667, 0.383], ["Ga", 0.5, 0.5, 0.383], ["Ga", 0.6667, 0.8333, 0.383], ["Ga", 0.5, 0.0, 0.383], ["Ga", 0.6667, 0.3333, 0.383], ["Ga", 0.8333, 0.6667, 0.383], ["Ga", 0.8333, 0.1667, 0.383], ["N", 0.1667, 0.6667, 0.3691], ["N", 0.3333, 1.0, 0.3691], ["N", 0.1667, 0.1667, 0.3691], ["N", 0.3333, 0.5, 0.3691], ["N", 0.5, 0.8333, 0.3691], ["N", 0.5, 0.3333, 0.3691], ["N", 0.6667, 0.6667, 0.3691], ["N", 0.8333, 1.0, 0.3691], ["N", 0.6667, 0.1667, 0.3691], ["N", 0.8333, 0.5, 0.3691], ["N", 0.0, 0.8333, 0.3691], ["N", 1.0, 0.3333, 0.3691], ["H", 0.3333, 1.0, 0.347], ["H", 0.1667, 0.1667, 0.347], ["H", 0.3333, 0.5, 0.347], ["H", 0.5, 0.8333, 0.347], ["H", 0.6667, 0.6667, 0.347], ["H", 0.6667, 0.1667, 0.347], ["H", 0.8333, 0.5, 0.347], ["H", 0.0, 0.8333, 0.347], ["H", 1.0, 0.3333, 0.347], ["Ga", 0.999, 0.4919, 0.9982], ["Ga", 0.1649, 0.8293, 0.9969], ["Ga", 0.9969, 0.993, 0.0014], ["Ga", 0.1635, 0.3294, 0.004], ["Ga", 0.327, 0.6617, 0.9998], ["Ga", 0.3313, 0.1669, 0.0012], ["Ga", 0.4963, 0.4909, 0.999], ["Ga", 0.6608, 0.8302, 0.0002], ["Ga", 0.4926, 0.9958, 0.9983], ["Ga", 0.6603, 0.3255, 0.9983], ["Ga", 0.8303, 0.6609, 0.0069], ["Ga", 0.83, 0.1597, 0.9996], ["N", 0.1605, 0.6617, 0.0131], ["N", 0.3275, 0.996, 0.0128], ["N", 0.1634, 0.1611, 0.016], ["N", 0.334, 0.4979, 0.0143], ["N", 0.4939, 0.8302, 0.0139], ["N", 0.4993, 0.3309, 0.0147], ["N", 0.6629, 0.6626, 0.0134], ["N", 0.8289, 0.9932, 0.014], ["N", 0.6626, 0.1609, 0.0129], ["N", 0.831, 0.4928, 0.0124], ["N", 0.9991, 0.8249, 0.0143], ["N", 0.9926, 0.3275, 0.0148], ["Ga", 0.1659, 0.6662, 0.0555], ["Ga", 0.3328, 0.9992, 0.0555], ["Ga", 0.1669, 0.166, 0.0572], ["Ga", 0.3342, 0.5005, 0.0564], ["Ga", 0.4988, 0.8334, 0.0559], ["Ga", 0.5, 0.3333, 0.0564], ["Ga", 0.6645, 0.6663, 0.0567], ["Ga", 0.8329, 0.9996, 0.0562], ["Ga", 0.6658, 0.1655, 0.0554], ["Ga", 0.8333, 0.4968, 0.0562], ["Ga", 0.0022, 0.8338, 0.0569], ["Ga", 0.9984, 0.3326, 0.0566], ["N", 0.0, 0.5, 0.0702], ["N", 0.1667, 0.8333, 0.0702], ["N", 0.0, 0.0, 0.0702], ["N", 0.1667, 0.3333, 0.0702], ["N", 0.3333, 0.6667, 0.0702], ["N", 0.3333, 0.1667, 0.0702], ["N", 0.5, 0.5, 0.0702], ["N", 0.6667, 0.8333, 0.0702], ["N", 0.5, 0.0, 0.0702], ["N", 0.6667, 0.3333, 0.0702], ["N", 0.8333, 0.6667, 0.0702], ["N", 0.8333, 0.1667, 0.0702], ["Ga", 0.0, 0.5, 0.1126], ["Ga", 0.1667, 0.8333, 0.1126], ["Ga", 0.0, 0.0, 0.1126], ["Ga", 0.1667, 0.3333, 0.1126], ["Ga", 0.3333, 0.6667, 0.1126], ["Ga", 0.3333, 0.1667, 0.1126], ["Ga", 0.5, 0.5, 0.1126], ["Ga", 0.6667, 0.8333, 0.1126], ["Ga", 0.5, 0.0, 0.1126], ["Ga", 0.6667, 0.3333, 0.1126], ["Ga", 0.8333, 0.6667, 0.1126], ["Ga", 0.8333, 0.1667, 0.1126], ["N", 0.1667, 0.6667, 0.1265], ["N", 0.3333, 1.0, 0.1265], ["N", 0.1667, 0.1667, 0.1265], ["N", 0.3333, 0.5, 0.1265], ["N", 0.5, 0.8333, 0.1265], ["N", 0.5, 0.3333, 0.1265], ["N", 0.6667, 0.6667, 0.1265], ["N", 0.8333, 1.0, 0.1265], ["N", 0.6667, 0.1667, 0.1265], ["N", 0.8333, 0.5, 0.1265], ["N", 0.0, 0.8333, 0.1265], ["N", 1.0, 0.3333, 0.1265], ["Ga", 0.1667, 0.6667, 0.1689], ["Ga", 0.3333, 1.0, 0.1689], ["Ga", 0.1667, 0.1667, 0.1689], ["Ga", 0.3333, 0.5, 0.1689], ["Ga", 0.5, 0.8333, 0.1689], ["Ga", 0.5, 0.3333, 0.1689], ["Ga", 0.6667, 0.6667, 0.1689], ["Ga", 0.8333, 1.0, 0.1689], ["Ga", 0.6667, 0.1667, 0.1689], ["Ga", 0.8333, 0.5, 0.1689], ["Ga", 0.0, 0.8333, 0.1689], ["Ga", 1.0, 0.3333, 0.1689], ["N", 0.0, 0.5, 0.1827], ["N", 0.1667, 0.8333, 0.1827], ["N", 0.0, 0.0, 0.1827], ["N", 0.1667, 0.3333, 0.1827], ["N", 0.3333, 0.6667, 0.1827], ["N", 0.3333, 0.1667, 0.1827], ["N", 0.5, 0.5, 0.1827], ["N", 0.6667, 0.8333, 0.1827], ["N", 0.5, 0.0, 0.1827], ["N", 0.6667, 0.3333, 0.1827], ["N", 0.8333, 0.6667, 0.1827], ["N", 0.8333, 0.1667, 0.1827], ["Ga", 0.0, 0.5, 0.2252], ["Ga", 0.1667, 0.8333, 0.2252], ["Ga", 0.0, 0.0, 0.2252], ["Ga", 0.1667, 0.3333, 0.2252], ["Ga", 0.3333, 0.6667, 0.2252], ["Ga", 0.3333, 0.1667, 0.2252], ["Ga", 0.5, 0.5, 0.2252], ["Ga", 0.6667, 0.8333, 0.2252], ["Ga", 0.5, 0.0, 0.2252], ["Ga", 0.6667, 0.3333, 0.2252], ["Ga", 0.8333, 0.6667, 0.2252], ["Ga", 0.8333, 0.1667, 0.2252], ["N", 0.1667, 0.6667, 0.239], ["N", 0.3333, 1.0, 0.239], ["N", 0.1667, 0.1667, 0.239], ["N", 0.3333, 0.5, 0.239], ["N", 0.5, 0.8333, 0.239], ["N", 0.5, 0.3333, 0.239], ["N", 0.6667, 0.6667, 0.239], ["N", 0.8333, 1.0, 0.239], ["N", 0.6667, 0.1667, 0.239], ["N", 0.8333, 0.5, 0.239], ["N", 0.0, 0.8333, 0.239], ["N", 1.0, 0.3333, 0.239], ["H", 0.3333, 1.0, 0.2611], ["H", 0.1667, 0.1667, 0.2611], ["H", 0.3333, 0.5, 0.2611], ["H", 0.5, 0.8333, 0.2611], ["H", 0.6667, 0.6667, 0.2611], ["H", 0.6667, 0.1667, 0.2611], ["H", 0.8333, 0.5, 0.2611], ["H", 0.0, 0.8333, 0.2611], ["H", 1.0, 0.3333, 0.2611], ["O", 0.6231, 0.8085, 0.6478], ["O", 0.31, 0.5801, 0.7514], ["O", 0.6699, 0.2097, 0.7476], ["Ga", 0.5171, 0.3704, 0.6654], ["O", 0.0182, 0.9854, 0.8676], ["O", 0.0123, 0.4757, 0.958], ["Hf", 0.9431, 0.1245, 0.6731], ["Ga", 0.1502, 0.1488, 0.9509], ["O", 0.565, 0.5382, 0.6898], ["Hf", 0.143, 0.3994, 0.7347], ["Hf", 0.3456, 0.7499, 0.7238], ["O", 0.9913, 0.6199, 0.9017], ["Ga", 0.6811, 0.5323, 0.8679], ["Ga", 0.9901, 0.1252, 0.7831], ["O", 0.3204, 0.6446, 0.9601], ["O", 0.8166, 0.1002, 0.7685], ["O", 0.1699, 0.5865, 0.8057], ["Ga", 0.3265, 0.9543, 0.9305], ["Hf", 0.6261, 0.9361, 0.7869], ["Hf", 0.9911, 0.7886, 0.8794], ["O", 0.3772, 0.1963, 0.6466], ["O", 0.9729, 0.9585, 0.8009], ["O", 0.2026, 0.5505, 0.7016], ["Ga", 0.4753, 0.8121, 0.8931], ["O", 0.0127, 0.047, 0.7478], ["Ga", 0.9261, 0.0033, 0.8373], ["O", 0.8348, 0.3705, 0.7976], ["O", 0.7804, 0.724, 0.871], ["O", 0.4918, 0.0069, 0.6474], ["O", 0.6705, 0.422, 0.8988], ["O", 0.0075, 0.0145, 0.6464], ["Hf", 0.5076, 0.3261, 0.9307], ["O", 0.3553, 0.3398, 0.9059], ["Ga", 0.8321, 0.9779, 0.7307], ["O", 0.7559, 0.0454, 0.7028], ["O", 0.9902, 0.6873, 0.6929], ["O", 0.9956, 0.438, 0.8476], ["O", 0.2655, 0.3089, 0.7367], ["O", 0.1858, 0.8141, 0.9571], ["O", 0.9914, 0.4993, 0.6497], ["O", 0.2482, 0.4119, 0.8564], ["O", 0.1854, 0.8923, 0.6492], ["O", 0.3304, 0.1954, 0.9615], ["O", 0.6349, 0.3269, 0.9599], ["Hf", 0.6065, 0.7241, 0.8385], ["Hf", 0.4007, 0.3228, 0.7714], ["Ga", 0.6212, 0.2986, 0.7236], ["O", 0.1551, 0.9282, 0.9041], ["O", 0.8652, 0.6932, 0.6477], ["O", 0.9703, 0.4388, 0.741], ["Hf", 0.9746, 0.5764, 0.8181], ["O", 0.0629, 0.3189, 0.7758], ["Ga", 0.3101, 0.4714, 0.8935], ["O", 0.5014, 0.7531, 0.6967], ["O", 0.7861, 0.4894, 0.8422], ["O", 0.1362, 0.2985, 0.9655], ["O", 0.0855, 0.1771, 0.9153], ["O", 0.1751, 0.7502, 0.7363], ["O", 0.4594, 0.6384, 0.9075], ["O", 0.4303, 0.9399, 0.7], ["Ga", 0.8444, 0.2846, 0.7636], ["Hf", 0.1439, 0.6384, 0.93], ["O", 0.0305, 0.2546, 0.7051], ["O", 0.4428, 0.8453, 0.7622], ["Hf", 0.3553, 0.04, 0.6745], ["O", 0.6851, 0.3975, 0.648], ["O", 0.0426, 0.7426, 0.8428], ["O", 0.1598, 0.4754, 0.9121], ["O", 0.8628, 0.2731, 0.9056], ["Ga", 0.4812, 0.6493, 0.9467], ["O", 0.467, 0.756, 0.8569], ["Hf", 0.8331, 0.3853, 0.8783], ["O", 0.7119, 0.6674, 0.8076], ["Hf", 0.1247, 0.3901, 0.8233], ["O", 0.5042, 0.3166, 0.8086], ["O", 0.3169, 0.8016, 0.9099], ["O", 0.4912, 0.9962, 0.9578], ["Hf", 0.6487, 0.2616, 0.8184], ["O", 0.7387, 0.9265, 0.8265], ["O", 0.1082, 0.3169, 0.6491], ["Ga", 0.6536, 0.9973, 0.9431], ["O", 0.3008, 0.379, 0.8026], ["O", 0.5084, 0.5037, 0.9585], ["O", 0.5209, 0.5136, 0.853], ["O", 0.3045, 0.1823, 0.8526], ["O", 0.6311, 0.8232, 0.9603], ["Hf", 0.0114, 0.863, 0.6741], ["O", 0.1866, 0.0143, 0.6994], ["Ga", 0.4912, 0.6341, 0.6663], ["Hf", 0.5964, 0.9443, 0.6756], ["O", 0.5032, 0.7284, 0.8025], ["O", 0.0244, 0.9794, 0.9636], ["O", 0.3973, 0.1298, 0.9129], ["O", 0.5732, 0.4197, 0.746], ["O", 0.6813, 0.2291, 0.858], ["Ga", 0.1903, 0.1105, 0.7328], ["O", 0.312, 0.1276, 0.7617], ["O", 0.7687, 0.4661, 0.7062], ["O", 0.5903, 0.0747, 0.8042], ["O", 0.3205, 0.6279, 0.648], ["O", 0.9056, 0.9395, 0.696], ["Hf", 0.0034, 0.2976, 0.9334], ["O", 0.997, 0.1834, 0.8237], ["O", 0.7871, 0.1111, 0.6482], ["O", 0.4906, 0.2333, 0.6947], ["O", 0.8223, 0.1416, 0.9591], ["O", 0.9572, 0.6642, 0.78], ["O", 0.8315, 0.6985, 0.7376], ["Ga", 0.6736, 0.5674, 0.7206], ["Hf", 0.8465, 0.7764, 0.7799], ["Ga", 0.1488, 0.4918, 0.6645], ["O", 0.4576, 0.4772, 0.6436], ["Ga", 0.3827, 0.351, 0.836], ["O", 0.6316, 0.9604, 0.9057], ["Hf", 0.9765, 0.6227, 0.7355], ["Ga", 0.3357, 0.6765, 0.7854], ["O", 0.7248, 0.8473, 0.7586], ["Hf", 0.2176, 0.1269, 0.8897], ["Ga", 0.8552, 0.5347, 0.6679]]}, "structure_after_r2scan": {"lattice_angstrom": [[9.567, 5.524, 0.0], [-9.567, 5.524, 0.0], [0.0, 0.0, 46.139]], "sites_fractional": [["Ga", 0.0001, 0.5024, 0.6084], ["Ga", 0.1724, 0.844, 0.6094], ["Ga", 0.0038, 0.0054, 0.6066], ["Ga", 0.1634, 0.3341, 0.6093], ["Ga", 0.3349, 0.6674, 0.6083], ["Ga", 0.34, 0.1746, 0.6077], ["Ga", 0.496, 0.5002, 0.6049], ["Ga", 0.6659, 0.8342, 0.6081], ["Ga", 0.5015, 0.0054, 0.6072], ["Ga", 0.6718, 0.3448, 0.6086], ["Ga", 0.838, 0.674, 0.6082], ["Ga", 0.8288, 0.1645, 0.6092], ["N", 0.1685, 0.6727, 0.596], ["N", 0.3361, 0.0059, 0.5937], ["N", 0.1718, 0.1734, 0.5945], ["N", 0.3275, 0.4993, 0.5931], ["N", 0.4997, 0.8361, 0.5942], ["N", 0.5052, 0.3384, 0.5929], ["N", 0.6684, 0.6691, 0.5944], ["N", 0.8329, 0.0005, 0.5941], ["N", 0.6686, 0.1745, 0.595], ["N", 0.8386, 0.5076, 0.5941], ["N", 0.005, 0.8392, 0.594], ["N", 0.9956, 0.333, 0.5948], ["Ga", 0.1669, 0.6678, 0.5527], ["Ga", 0.3334, 0.0005, 0.5518], ["Ga", 0.168, 0.1684, 0.5521], ["Ga", 0.3315, 0.4994, 0.5514], ["Ga", 0.4997, 0.8334, 0.552], ["Ga", 0.5009, 0.3334, 0.5513], ["Ga", 0.6676, 0.6674, 0.5519], ["Ga", 0.833, 0.0001, 0.5519], ["Ga", 0.6673, 0.1682, 0.5523], ["Ga", 0.8341, 0.5009, 0.552], ["Ga", 0.001, 0.8339, 0.5519], ["Ga", 0.9993, 0.3331, 0.5524], ["N", 0.0, 0.5, 0.538], ["N", 0.1667, 0.8333, 0.538], ["N", 0.0, 0.0, 0.538], ["N", 0.1667, 0.3333, 0.538], ["N", 0.3333, 0.6667, 0.538], ["N", 0.3333, 0.1667, 0.538], ["N", 0.5, 0.5, 0.538], ["N", 0.6667, 0.8333, 0.538], ["N", 0.5, 0.0, 0.538], ["N", 0.6667, 0.3333, 0.538], ["N", 0.8333, 0.6667, 0.538], ["N", 0.8333, 0.1667, 0.538], ["Ga", 0.0, 0.5, 0.4955], ["Ga", 0.1667, 0.8333, 0.4955], ["Ga", 0.0, 0.0, 0.4955], ["Ga", 0.1667, 0.3333, 0.4955], ["Ga", 0.3333, 0.6667, 0.4955], ["Ga", 0.3333, 0.1667, 0.4955], ["Ga", 0.5, 0.5, 0.4955], ["Ga", 0.6667, 0.8333, 0.4955], ["Ga", 0.5, 0.0, 0.4955], ["Ga", 0.6667, 0.3333, 0.4955], ["Ga", 0.8333, 0.6667, 0.4955], ["Ga", 0.8333, 0.1667, 0.4955], ["N", 0.1667, 0.6667, 0.4817], ["N", 0.3333, 1.0, 0.4817], ["N", 0.1667, 0.1667, 0.4817], ["N", 0.3333, 0.5, 0.4817], ["N", 0.5, 0.8333, 0.4817], ["N", 0.5, 0.3333, 0.4817], ["N", 0.6667, 0.6667, 0.4817], ["N", 0.8333, 1.0, 0.4817], ["N", 0.6667, 0.1667, 0.4817], ["N", 0.8333, 0.5, 0.4817], ["N", 0.0, 0.8333, 0.4817], ["N", 1.0, 0.3333, 0.4817], ["Ga", 0.1667, 0.6667, 0.4392], ["Ga", 0.3333, 1.0, 0.4392], ["Ga", 0.1667, 0.1667, 0.4392], ["Ga", 0.3333, 0.5, 0.4392], ["Ga", 0.5, 0.8333, 0.4392], ["Ga", 0.5, 0.3333, 0.4392], ["Ga", 0.6667, 0.6667, 0.4392], ["Ga", 0.8333, 1.0, 0.4392], ["Ga", 0.6667, 0.1667, 0.4392], ["Ga", 0.8333, 0.5, 0.4392], ["Ga", 0.0, 0.8333, 0.4392], ["Ga", 1.0, 0.3333, 0.4392], ["N", 0.0, 0.5, 0.4254], ["N", 0.1667, 0.8333, 0.4254], ["N", 0.0, 0.0, 0.4254], ["N", 0.1667, 0.3333, 0.4254], ["N", 0.3333, 0.6667, 0.4254], ["N", 0.3333, 0.1667, 0.4254], ["N", 0.5, 0.5, 0.4254], ["N", 0.6667, 0.8333, 0.4254], ["N", 0.5, 0.0, 0.4254], ["N", 0.6667, 0.3333, 0.4254], ["N", 0.8333, 0.6667, 0.4254], ["N", 0.8333, 0.1667, 0.4254], ["Ga", 0.0, 0.5, 0.383], ["Ga", 0.1667, 0.8333, 0.383], ["Ga", 0.0, 0.0, 0.383], ["Ga", 0.1667, 0.3333, 0.383], ["Ga", 0.3333, 0.6667, 0.383], ["Ga", 0.3333, 0.1667, 0.383], ["Ga", 0.5, 0.5, 0.383], ["Ga", 0.6667, 0.8333, 0.383], ["Ga", 0.5, 0.0, 0.383], ["Ga", 0.6667, 0.3333, 0.383], ["Ga", 0.8333, 0.6667, 0.383], ["Ga", 0.8333, 0.1667, 0.383], ["N", 0.1667, 0.6667, 0.3691], ["N", 0.3333, 1.0, 0.3691], ["N", 0.1667, 0.1667, 0.3691], ["N", 0.3333, 0.5, 0.3691], ["N", 0.5, 0.8333, 0.3691], ["N", 0.5, 0.3333, 0.3691], ["N", 0.6667, 0.6667, 0.3691], ["N", 0.8333, 1.0, 0.3691], ["N", 0.6667, 0.1667, 0.3691], ["N", 0.8333, 0.5, 0.3691], ["N", 0.0, 0.8333, 0.3691], ["N", 1.0, 0.3333, 0.3691], ["H", 0.3333, 1.0, 0.347], ["H", 0.1667, 0.1667, 0.347], ["H", 0.3333, 0.5, 0.347], ["H", 0.5, 0.8333, 0.347], ["H", 0.6667, 0.6667, 0.347], ["H", 0.6667, 0.1667, 0.347], ["H", 0.8333, 0.5, 0.347], ["H", 0.0, 0.8333, 0.347], ["H", 1.0, 0.3333, 0.347], ["Ga", 0.0029, 0.4938, 0.9979], ["Ga", 0.169, 0.8304, 0.9969], ["Ga", 0.9996, 0.9942, 0.0012], ["Ga", 0.1663, 0.3298, 0.0039], ["Ga", 0.3308, 0.6629, 0.9997], ["Ga", 0.3345, 0.1678, 0.0008], ["Ga", 0.4993, 0.4922, 0.9989], ["Ga", 0.6643, 0.8321, 0.0002], ["Ga", 0.4963, 0.997, 0.998], ["Ga", 0.6636, 0.327, 0.9984], ["Ga", 0.8331, 0.6626, 0.0065], ["Ga", 0.8335, 0.1619, 0.9995], ["N", 0.1641, 0.6628, 0.0131], ["N", 0.3313, 0.9974, 0.0127], ["N", 0.1666, 0.1618, 0.0159], ["N", 0.3365, 0.4985, 0.0142], ["N", 0.497, 0.8316, 0.0139], ["N", 0.5019, 0.3319, 0.0146], ["N", 0.6656, 0.664, 0.0135], ["N", 0.8321, 0.9951, 0.014], ["N", 0.6657, 0.1621, 0.013], ["N", 0.8346, 0.4947, 0.0124], ["N", 0.0025, 0.8265, 0.0141], ["N", 0.996, 0.3291, 0.0146], ["Ga", 0.1662, 0.6663, 0.0554], ["Ga", 0.3332, 0.9995, 0.0554], ["Ga", 0.1672, 0.1661, 0.0571], ["Ga", 0.3344, 0.5006, 0.0562], ["Ga", 0.499, 0.8336, 0.0558], ["Ga", 0.5001, 0.3333, 0.0562], ["Ga", 0.6648, 0.6664, 0.0566], ["Ga", 0.8332, 0.9999, 0.0562], ["Ga", 0.6661, 0.1655, 0.0554], ["Ga", 0.8337, 0.4971, 0.0561], ["Ga", 0.0025, 0.834, 0.0567], ["Ga", 0.9986, 0.3327, 0.0564], ["N", 0.0, 0.5, 0.0702], ["N", 0.1667, 0.8333, 0.0702], ["N", 0.0, 0.0, 0.0702], ["N", 0.1667, 0.3333, 0.0702], ["N", 0.3333, 0.6667, 0.0702], ["N", 0.3333, 0.1667, 0.0702], ["N", 0.5, 0.5, 0.0702], ["N", 0.6667, 0.8333, 0.0702], ["N", 0.5, 0.0, 0.0702], ["N", 0.6667, 0.3333, 0.0702], ["N", 0.8333, 0.6667, 0.0702], ["N", 0.8333, 0.1667, 0.0702], ["Ga", 0.0, 0.5, 0.1126], ["Ga", 0.1667, 0.8333, 0.1126], ["Ga", 0.0, 0.0, 0.1126], ["Ga", 0.1667, 0.3333, 0.1126], ["Ga", 0.3333, 0.6667, 0.1126], ["Ga", 0.3333, 0.1667, 0.1126], ["Ga", 0.5, 0.5, 0.1126], ["Ga", 0.6667, 0.8333, 0.1126], ["Ga", 0.5, 0.0, 0.1126], ["Ga", 0.6667, 0.3333, 0.1126], ["Ga", 0.8333, 0.6667, 0.1126], ["Ga", 0.8333, 0.1667, 0.1126], ["N", 0.1667, 0.6667, 0.1265], ["N", 0.3333, 1.0, 0.1265], ["N", 0.1667, 0.1667, 0.1265], ["N", 0.3333, 0.5, 0.1265], ["N", 0.5, 0.8333, 0.1265], ["N", 0.5, 0.3333, 0.1265], ["N", 0.6667, 0.6667, 0.1265], ["N", 0.8333, 1.0, 0.1265], ["N", 0.6667, 0.1667, 0.1265], ["N", 0.8333, 0.5, 0.1265], ["N", 0.0, 0.8333, 0.1265], ["N", 1.0, 0.3333, 0.1265], ["Ga", 0.1667, 0.6667, 0.1689], ["Ga", 0.3333, 1.0, 0.1689], ["Ga", 0.1667, 0.1667, 0.1689], ["Ga", 0.3333, 0.5, 0.1689], ["Ga", 0.5, 0.8333, 0.1689], ["Ga", 0.5, 0.3333, 0.1689], ["Ga", 0.6667, 0.6667, 0.1689], ["Ga", 0.8333, 1.0, 0.1689], ["Ga", 0.6667, 0.1667, 0.1689], ["Ga", 0.8333, 0.5, 0.1689], ["Ga", 0.0, 0.8333, 0.1689], ["Ga", 1.0, 0.3333, 0.1689], ["N", 0.0, 0.5, 0.1827], ["N", 0.1667, 0.8333, 0.1827], ["N", 0.0, 0.0, 0.1827], ["N", 0.1667, 0.3333, 0.1827], ["N", 0.3333, 0.6667, 0.1827], ["N", 0.3333, 0.1667, 0.1827], ["N", 0.5, 0.5, 0.1827], ["N", 0.6667, 0.8333, 0.1827], ["N", 0.5, 0.0, 0.1827], ["N", 0.6667, 0.3333, 0.1827], ["N", 0.8333, 0.6667, 0.1827], ["N", 0.8333, 0.1667, 0.1827], ["Ga", 0.0, 0.5, 0.2252], ["Ga", 0.1667, 0.8333, 0.2252], ["Ga", 0.0, 0.0, 0.2252], ["Ga", 0.1667, 0.3333, 0.2252], ["Ga", 0.3333, 0.6667, 0.2252], ["Ga", 0.3333, 0.1667, 0.2252], ["Ga", 0.5, 0.5, 0.2252], ["Ga", 0.6667, 0.8333, 0.2252], ["Ga", 0.5, 0.0, 0.2252], ["Ga", 0.6667, 0.3333, 0.2252], ["Ga", 0.8333, 0.6667, 0.2252], ["Ga", 0.8333, 0.1667, 0.2252], ["N", 0.1667, 0.6667, 0.239], ["N", 0.3333, 1.0, 0.239], ["N", 0.1667, 0.1667, 0.239], ["N", 0.3333, 0.5, 0.239], ["N", 0.5, 0.8333, 0.239], ["N", 0.5, 0.3333, 0.239], ["N", 0.6667, 0.6667, 0.239], ["N", 0.8333, 1.0, 0.239], ["N", 0.6667, 0.1667, 0.239], ["N", 0.8333, 0.5, 0.239], ["N", 0.0, 0.8333, 0.239], ["N", 1.0, 0.3333, 0.239], ["H", 0.3333, 1.0, 0.2611], ["H", 0.1667, 0.1667, 0.2611], ["H", 0.3333, 0.5, 0.2611], ["H", 0.5, 0.8333, 0.2611], ["H", 0.6667, 0.6667, 0.2611], ["H", 0.6667, 0.1667, 0.2611], ["H", 0.8333, 0.5, 0.2611], ["H", 0.0, 0.8333, 0.2611], ["H", 1.0, 0.3333, 0.2611], ["O", 0.6314, 0.8116, 0.6478], ["O", 0.3255, 0.5867, 0.7514], ["O", 0.6879, 0.2157, 0.7473], ["Ga", 0.5253, 0.3741, 0.6657], ["O", 0.0353, 0.9909, 0.8674], ["O", 0.0223, 0.4794, 0.9579], ["Hf", 0.9547, 0.1295, 0.6735], ["Ga", 0.1547, 0.1475, 0.9505], ["O", 0.5764, 0.5428, 0.6901], ["Hf", 0.1598, 0.406, 0.7347], ["Hf", 0.3614, 0.7585, 0.7245], ["O", 0.0032, 0.6228, 0.9014], ["Ga", 0.6971, 0.538, 0.8681], ["Ga", 0.0069, 0.1311, 0.7832], ["O", 0.3284, 0.6469, 0.9601], ["O", 0.833, 0.1052, 0.7684], ["O", 0.1867, 0.5921, 0.8055], ["Ga", 0.3343, 0.9578, 0.9299], ["Hf", 0.6444, 0.9414, 0.787], ["Hf", 0.0062, 0.7935, 0.8792], ["O", 0.386, 0.199, 0.6467], ["O", 0.9894, 0.9641, 0.801], ["O", 0.2168, 0.5559, 0.7016], ["Ga", 0.4869, 0.8157, 0.8926], ["O", 0.0293, 0.0519, 0.748], ["Ga", 0.9424, 0.0085, 0.8372], ["O", 0.8524, 0.3769, 0.7975], ["O", 0.7966, 0.7297, 0.8715], ["O", 0.5005, 0.0082, 0.6472], ["O", 0.683, 0.4262, 0.899], ["O", 0.0144, 0.0164, 0.6464], ["Hf", 0.5197, 0.3297, 0.9301], ["O", 0.3676, 0.3445, 0.9058], ["Ga", 0.8483, 0.983, 0.7309], ["O", 0.7695, 0.0479, 0.7028], ["O", 0.0022, 0.6916, 0.6927], ["O", 0.0125, 0.4438, 0.8476], ["O", 0.2809, 0.3138, 0.7367], ["O", 0.1937, 0.8159, 0.9572], ["O", 0.9996, 0.5019, 0.6497], ["O", 0.2626, 0.4155, 0.8563], ["O", 0.1955, 0.8969, 0.6491], ["O", 0.3344, 0.1929, 0.961], ["O", 0.6431, 0.3299, 0.96], ["Hf", 0.6234, 0.7288, 0.8384], ["Hf", 0.4159, 0.3256, 0.7715], ["Ga", 0.6344, 0.3011, 0.7234], ["O", 0.1689, 0.9336, 0.9047], ["O", 0.8748, 0.6965, 0.6477], ["O", 0.9868, 0.4452, 0.7407], ["Hf", 0.993, 0.5836, 0.8182], ["O", 0.077, 0.3243, 0.7756], ["Ga", 0.3217, 0.4753, 0.8935], ["O", 0.5123, 0.7585, 0.6966], ["O", 0.805, 0.4983, 0.8426], ["O", 0.142, 0.2981, 0.9654], ["O", 0.0973, 0.1812, 0.9147], ["O", 0.1897, 0.7577, 0.7357], ["O", 0.4696, 0.6425, 0.9075], ["O", 0.4461, 0.9479, 0.7003], ["Ga", 0.862, 0.2905, 0.7636], ["Hf", 0.1559, 0.6422, 0.93], ["O", 0.0462, 0.2607, 0.705], ["O", 0.46, 0.8513, 0.7626], ["Hf", 0.3671, 0.0437, 0.6747], ["O", 0.6925, 0.4023, 0.6478], ["O", 0.0606, 0.7495, 0.8428], ["O", 0.1704, 0.4781, 0.912], ["O", 0.8726, 0.2745, 0.9055], ["Ga", 0.4902, 0.653, 0.9466], ["O", 0.4821, 0.7608, 0.8565], ["Hf", 0.8508, 0.3927, 0.8783], ["O", 0.7327, 0.6755, 0.8079], ["Hf", 0.1405, 0.3957, 0.8231], ["O", 0.5199, 0.3204, 0.8084], ["O", 0.3283, 0.8048, 0.9097], ["O", 0.4983, 0.9987, 0.9576], ["Hf", 0.6666, 0.2671, 0.8182], ["O", 0.7547, 0.932, 0.8269], ["O", 0.1165, 0.3211, 0.649], ["Ga", 0.6618, 0.0016, 0.9429], ["O", 0.3163, 0.3842, 0.8023], ["O", 0.5151, 0.5059, 0.9586], ["O", 0.5373, 0.5188, 0.8528], ["O", 0.3193, 0.1875, 0.8523], ["O", 0.6379, 0.8268, 0.9603], ["Hf", 0.0229, 0.867, 0.6742], ["O", 0.1992, 0.0181, 0.6994], ["Ga", 0.5013, 0.638, 0.6667], ["Hf", 0.6085, 0.9499, 0.6756], ["O", 0.5212, 0.7317, 0.8024], ["O", 0.0235, 0.9805, 0.9633], ["O", 0.4118, 0.1349, 0.9125], ["O", 0.587, 0.4226, 0.7459], ["O", 0.7012, 0.2367, 0.8576], ["Ga", 0.2062, 0.1159, 0.7329], ["O", 0.329, 0.1316, 0.7613], ["O", 0.7805, 0.469, 0.7058], ["O", 0.6099, 0.0813, 0.804], ["O", 0.329, 0.6323, 0.6479], ["O", 0.9209, 0.9452, 0.6965], ["Hf", 0.0132, 0.3006, 0.9331], ["O", 0.0137, 0.1888, 0.8237], ["O", 0.797, 0.1154, 0.6485], ["O", 0.5021, 0.2371, 0.6947], ["O", 0.8294, 0.1461, 0.9591], ["O", 0.9749, 0.6703, 0.7799], ["O", 0.8457, 0.7017, 0.7375], ["Ga", 0.6877, 0.5706, 0.7206], ["Hf", 0.865, 0.7822, 0.7799], ["Ga", 0.1587, 0.4965, 0.6648], ["O", 0.4645, 0.4804, 0.644], ["Ga", 0.399, 0.3564, 0.8356], ["O", 0.6424, 0.9638, 0.9056], ["Hf", 0.992, 0.6277, 0.7355], ["Ga", 0.3538, 0.6812, 0.7857], ["O", 0.7411, 0.8514, 0.7587], ["Hf", 0.2321, 0.1328, 0.8893], ["Ga", 0.8651, 0.5388, 0.668]]}, "definitions": "The barrier for holes is the channel's valence edge less the insulator's, and that for electrons is the insulator's conduction edge less the channel's. By our own rule, the glass's valence edge passes over one filled level for every 20 anions, which in oxides usually puts it 0.2 to 0.7 eV under the highest, and with nitrogen can put it further. Its conduction edge passes over up to as many empty levels that are spread over fewer than ten atoms.", "run_times": ["r²SCAN and HSE06 on the channel's crystal (4 atoms): 11 s on 16 vCPUs (Intel Xeon).", "melt, quench and vibrations of the glass with PET-MAD, 6 runs (110 atoms): 1,076 to 1,685 s each on 4 vCPUs (Intel Xeon).", "r²SCAN relaxation of the glass in the DFT code, 6 runs (110 atoms): 216 to 539 s each on 16 vCPUs (AMD EPYC).", "levels of the glass in the DFT code, once with HSE06 and twice with dielectric-dependent PBE0, 6 runs (110 atoms): 463 to 854 s each on 16 vCPUs (AMD EPYC, Intel Xeon).", "melt and quench of the insulator on the channel with PET-MAD, 10 runs (287 atoms): 1,019 to 2,301 s each on 16 vCPUs (AMD EPYC).", "r²SCAN relaxation of the stack in the DFT code, 10 runs (377 atoms): 368 to 725 s each on 16 vCPUs (AMD EPYC, Intel Xeon)."]}